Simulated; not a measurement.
{"formula": "Au5Zn5Al", "space_group": "P-1", "property": "Mössbauer parameters", "of": {"nucleus": "197Au"}, "method": {"name": "r²SCAN", "program": "dft", "known_error": "Those of linear gold(I) were 11 to 38% too small, and those of square-planar gold(III) up to 1.9 mm/s off, most of all where the measured one is near zero."}, "notes": ["Spin–orbit coupling is left out, which can move the gradients at and beside Au. In our tests it moved some heavy elements' by next to nothing, and Bi's in Bi₂Se₃ by over half.", "Where the asymmetry is near 1, the signs and Vzz's axis say little."], "structure": {"cell": {"a": 5.315, "b": 5.535, "c": 6.53, "alpha": 77.48, "beta": 83.84, "gamma": 74.18}, "sites": [["Au", "1a", 0, 0, 0], ["Au", "2i", 0.2205, 0.3695, 0.7264], ["Au", "2i", 0.3959, 0.8277, 0.655], ["Zn", "1e", 0.5, 0.5, 0], ["Zn", "2i", 0.1146, 0.1746, 0.3327], ["Zn", "2i", 0.2492, 0.6585, 0.3378], ["Al", "1d", 0.5, 0, 0]], "relaxed_in": "r²SCAN", "starting_structure": "a calculated one from the Alexandria database"}, "values": {"sites": {"Au1": {"isomer_shift_mm_per_s": null, "quadrupole_splitting_mm_per_s": 1.85, "Vzz_1e21_V_per_m2": 17.4, "asymmetry": 0.13, "Vzz_axis": "at 74° to its shortest bond (to Al)"}, "Au2": {"isomer_shift_mm_per_s": null, "quadrupole_splitting_mm_per_s": 1.78, "Vzz_1e21_V_per_m2": 15.2, "asymmetry": 0.81, "Vzz_axis": "at 84° to its shortest bond (to Zn)"}, "Au3": {"isomer_shift_mm_per_s": null, "quadrupole_splitting_mm_per_s": 1.41, "Vzz_1e21_V_per_m2": 13.3, "asymmetry": 0.07, "Vzz_axis": "at 88° to its shortest bond (to Zn)"}}}, "ground_state": {"method": "r²SCAN", "program": "dft", "energy_above_hull_meV_per_atom": 75, "magnetic_order": "none"}, "notes_on_the_results": {"notes": ["The parameters are for atoms at rest. Velocities are for the γ ray of 77.3 keV. The splitting has the sign of eQVzz, for the ground level's tabulated quadrupole moment Q of +547 mb (Stone, IAEA, INDC(NDS)-0833, 2021). A site's number counts its element's sites in the structure's order.", "At Au1 the isomer shift comes out as +1.90 mm/s.", "At Au2 the isomer shift comes out as +2.35 mm/s.", "At Au3 the isomer shift comes out as +1.65 mm/s.", "By Löwdin's projections in the DFT code, Au1's d orbitals hold 9.73 electrons, and dxy + dx²−y² − (dxz + dyz)/2 − dz² is −0.07, with z along the axis of Vzz; Au2's d orbitals hold 9.76 electrons, and dxy + dx²−y² − (dxz + dyz)/2 − dz² is −0.07, with z along the axis of Vzz; Au3's d orbitals hold 9.75 electrons, and dxy + dx²−y² − (dxz + dyz)/2 − dz² is −0.03, with z along the axis of Vzz. These counts move charge from anions to cations, so they compare only between sites with like neighbours, and to about 0.03 electron. A positive imbalance makes Vzz more positive, but uneven p orbitals, which aren't counted, often outweigh it.", "The isomer shift is against a source in Pt, from the density at the nucleus by a straight line that is fitted to the measured shifts of 12 sites. It misses those by nearly a fifth of their range, so the shift isn't given as a value."]}, "run_times": {"this_property": ["r²SCAN single point with electric field gradients (11 atoms, 1,120 k-points): 42 s on 16 vCPUs (Intel Xeon).", "r²SCAN single point with electric field gradients on a coarser k-mesh as a check (11 atoms, 540 k-points): 71 s on 4 vCPUs (Intel Xeon).", "r²SCAN single point (11 atoms, 540 k-points): 60 s on 16 vCPUs (Intel Xeon).", "Together these used 32 vCPU-minutes."]}}